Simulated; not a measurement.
{"material": "amorphous C₅₈Si₄₂ at 2.608 g/cm³", "nominal_atomic_percent": {"C": 58.0, "Si": 42.0}, "how_its_cells_were_made": "Learned potentials (NEPs) cooled 6 melts of about 100 atoms (starting temperature 3400 to 4300 K) at 7.4 to 9.5 K/ps, at the stated density. Of several coolings of each, the amorphous one of lowest energy was annealed by the learned potential PET-MAD. The amorphous ones were 1 from NEP89 and 5 from the NEP fitted to PBEsol. VASP, in r²SCAN+rVV10 without spin, then relaxed each glass's atoms at 0 K. Springs hindered gas molecules from forming while it was hot. The density is an input. So fast a quench leaves far more dangling bonds than a real film has, and the composition may really crystallise or unmix.", "cell": "Number 4 of 6. One cell's values scatter about the glass's.", "atoms_in_the_cell": {"C": 58, "Si": 42}, "structure": {"method": "A learned potential's quench, last relaxed in r²SCAN+rVV10 by our DFT code.", "cubic_cell_side_angstrom": 10.611, "positions_angstrom": {"C": [[7.58, 4.36, 3.91], [4.44, 0.09, 0.12], [7.14, 3.72, 9.37], [6.32, 9.2, 0.21], [9.07, 7.87, 0.09], [3.65, 1.14, 7.01], [0.99, 0.05, 8.34], [5.46, 2.94, 1.43], [8.41, 9.93, 5.43], [4.86, 0.71, 4.17], [7.09, 1.42, 3.27], [4.57, 6.64, 8.25], [5.27, 5.54, 7.47], [10.11, 4.88, 9.55], [10.42, 8.14, 10.51], [3.78, 1.07, 10.07], [6.76, 1.09, 7.66], [1.08, 5.75, 6.92], [1.88, 6.23, 1.92], [3.6, 9.03, 8.62], [2.4, 9.62, 5.49], [1.44, 2.46, 0.76], [3.71, 6.87, 3.97], [3.15, 9.32, 2.52], [5.63, 10.5, 1.02], [6.34, 1.01, 4.35], [1.93, 6.81, 6.7], [9.94, 1.88, 2.84], [10.05, 5.48, 0.15], [1.58, 3.14, 8.05], [7.25, 7.01, 5.4], [5.6, 3.24, 5.76], [4.31, 7.37, 0.73], [6.81, 5.86, 1.39], [4.78, 6.0, 4.34], [4.79, 3.71, 2.65], [2.11, 4.39, 4.24], [0.5, 1.79, 0.13], [8.54, 2.37, 5.51], [8.44, 5.0, 6.94], [0.97, 5.12, 4.49], [9.34, 6.79, 2.95], [5.35, 8.97, 6.04], [3.03, 3.65, 5.18], [9.44, 2.31, 8.28], [9.9, 9.54, 5.47], [0.81, 1.54, 5.7], [10.19, 8.6, 4.47], [9.15, 8.17, 3.55], [0.26, 5.27, 5.8], [8.05, 1.45, 0.29], [9.48, 5.32, 5.87], [0.89, 8.06, 4.04], [2.44, 3.1, 1.26], [2.11, 6.23, 9.55], [6.12, 8.63, 3.1], [7.12, 8.05, 8.06], [4.53, 4.4, 10.09]], "Si": [[4.45, 8.92, 10.29], [6.24, 4.32, 0.31], [10.32, 9.57, 9.26], [0.97, 6.6, 0.31], [4.53, 2.68, 4.28], [2.97, 0.21, 8.55], [3.22, 7.53, 2.22], [7.83, 9.35, 3.62], [2.82, 7.33, 8.21], [5.25, 2.08, 7.32], [2.32, 2.46, 6.51], [0.51, 1.89, 8.89], [7.3, 8.71, 6.31], [3.92, 6.08, 10.01], [3.99, 2.78, 0.24], [4.55, 4.78, 5.86], [6.05, 7.66, 1.38], [7.75, 1.83, 9.05], [6.05, 5.04, 3.07], [9.61, 1.52, 1.09], [9.98, 2.35, 6.53], [1.16, 4.86, 8.58], [7.37, 3.75, 5.68], [5.71, 7.73, 4.67], [0.83, 10.36, 6.37], [8.47, 5.92, 4.39], [2.79, 4.49, 2.43], [0.51, 1.09, 3.88], [1.83, 9.7, 3.65], [7.06, 6.28, 7.12], [4.08, 10.42, 5.71], [4.81, 10.01, 2.73], [8.69, 6.33, 1.22], [8.77, 4.1, 8.58], [7.81, 8.88, 9.65], [5.19, 8.31, 7.8], [6.61, 1.43, 1.47], [0.58, 6.45, 3.21], [8.48, 2.57, 3.69], [7.49, 0.9, 5.97], [2.32, 7.75, 5.18], [5.46, 3.99, 8.55]]}}, "density": {"method": "It's an input.", "g_per_cm3": 2.61}, "pressure": {"method": "The static pressure at that density, in r²SCAN+rVV10 by our DFT code.", "known_error": "It was within 1.5 GPa of VASP's in 19 films. It depends on the quench, and isn't a prediction of a deposited film's stress.", "gpa": -4.0}, "thermal_conductivity": {"method": "Calculated by the harmonic theory of Allen and Feldman, in r²SCAN+rVV10 without spin, by our plane-wave PAW DFT code. That relaxed the cell's atoms again at its volume, to 0.003 eV/Å, and found its force constants by perturbation theory, at 500 eV and the k-point (¼, ¼, ¼). They were interpolated to 4×4×4 wavevectors, with the long-ranged forces of the Born charges. A mode's diffusivity sums its couplings to the others by the heat flux, and we gave that sum's delta function a Gaussian's standard deviation of 1.8 meV, which is four spacings of the lower half of the modes. The modes have Bose–Einstein statistics, and the structure is frozen at every temperature. Anharmonicity, the long free paths of sound waves, any electrons' heat and a film's interfaces are left out.", "known_error": "It failed its check, and can read far too low. For 17 films of silicon nitride, silicon and carbon at room temperature, it gave a median 0.7 of the measured value, and 0.4 to 1.0 for eight in ten. It told them apart no better than one constant does. Hydrogenated silicon came out at a third of the measured value, and a bulk diamond-like carbon at under a tenth. Three carbon films read 0.8 to 1.5 at room temperature, and 0.4 to 0.9 at 100 K.", "cautions": ["Some of these results are doubtful; see the notes after them."], "at_300_k_w_per_m_k": 1.21, "along_x_y_and_z_at_300_k_w_per_m_k": [1.29, 1.05, 1.3], "by_temperature_w_per_m_k": {"100 K": 0.467, "150 K": 0.756, "200 K": 0.966, "250 K": 1.11, "300 K": 1.21, "400 K": 1.34, "500 K": 1.41, "600 K": 1.45}, "notes_on_the_results": {"cautions": ["In this cell, halving or doubling the Gaussian changes the value at 100 K by 18%."]}}, "dielectric_response": {"method": "Perturbation theory in r²SCAN+rVV10 by our DFT code, on a shifted 2×2×2 mesh, with the ions' part from the harmonic modes at Γ. One soft mode can dominate that part in a cell.", "known_error": "These weren't checked against measurements, and defect levels in a quenched cell's gap can inflate them. In 16 cells the electronic constant was a median 7% above that of a method in VASP, and the static one 11%.", "electronic_dielectric_constant": 8.73, "static_dielectric_constant": 14.4, "mean_born_charges_e": {"C": -1.89, "Si": 2.62}}, "run_times": ["r²SCAN+rVV10 relaxation, perturbation theory with a field and Allen–Feldman sums in our DFT code (100 atoms): 488 s on 16 vCPUs (AMD EPYC)."]}